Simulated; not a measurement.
{"material": "amorphous SiO₂/largely crystalline HfO₂ with an oxide layer of 75% Sr and 25% Sn", "family": "dipole layers between amorphous silica and largely crystalline hafnia", "design": {"dopant": "Sr", "codopant": "Sn", "share": 25}, "added_cations_1e14_per_cm2": {"Sn": 1.81, "Sr": 5.44}, "method": "Learned potentials made this structure. NEP89 quenched the two films, and PET-MAD relaxed them, and then, with every mass set to 25 u, melted the middle of the stack at 5000 K, held it at 3200 K for 4.5 ps, cooled it to 1400 K in 9 ps and then to 100 K, and relaxed it. r²SCAN at 500 eV (PAW, Γ point, dipole correction) then relaxed it for up to 12 steps, towards 0.12 eV/Å. Atoms tagged 0 stayed where the potentials put them, and those tagged 2 moved as one body. The undoped stacks' and crystalline oxides' values were calculated beforehand in the DFT code, with the same PAW files. A threshold shift is the vacuum step of a blank, which is the same stack with a layer of HfO₂, less this stack's.", "check_against_measurements": "This method missed its check: for six elements, differences between mean shifts were 0.32 V off, where 0.25 was allowed and predicting no change gives 0.44. That supports a large change's direction, and not its size. The other quantities are unchecked. No measured shift was compared for Sn. Measured with Sr alone, in other stacks: the most negative of five caps of unknown dose (Kirsch et al., Applied Physics Letters, 2008), whose shifts were 0.25 to 0.6 V in size (Sivasubramani et al., VLSI Symposium 2007).", "limits": "There is no silicon channel, gate metal or fixed charge, and the layer was put at the interface by hand. The potentials have no explicit long-range electrostatics. PET-MAD's energies favour large dipoles more than r²SCAN's do, so it probably exaggerates differences between layers. The slab's free faces can set its gap. The melt's height is fixed by an assumed volume for each oxide, which the added thickness mostly repeats.", "note": "This is one small glass. Its step scatters from glass to glass by 0.6 to 1.2 V, depending on the layer, so only the mean of many is a prediction. A state's shares are as the DFT code divides it among the atoms, and another division would give other shares.", "zero_of_the_shifts": "The blank only adds HfO₂ to HfO₂, which should shift nothing, yet its vacuum step lies 0.26 ± 0.05 V from that of the stack with no layer, for an unknown cause. So the zero of these shifts is unsure by about that much, and those from the blank were mostly more negative than the measured ones.", "threshold_shift_of_all_cells_V": {"mean": -0.89, "standard_error": 0.088, "cells": 121, "mean_from_the_stack_with_no_layer": -0.623}, "r2SCAN": {"vacuum_step_hafnia_less_silica_eV": 0.215, "slab_gap_eV": 3.29, "highest_filled_state_shares": {"O": 0.95, "Si": 0.0, "Hf": 0.04, "Sr": 0.01, "Sn": 0.0}, "lowest_empty_state_shares": {"O": 0.64, "Si": 0.05, "Hf": 0.05, "Sr": 0.08, "Sn": 0.18}, "threshold_shift_V": -1.604, "largest_force_left_eV_per_angstrom": 0.114, "dopants": {"Sn": {"effective_coordination_number": 4.94, "oxygen_bond_angstrom": 2.012, "share_of_its_oxygens_on_Si": 0.1, "share_of_its_oxygens_on_Hf": 0.9}, "Sr": {"effective_coordination_number": 5.55, "oxygen_bond_angstrom": 2.533, "share_of_its_oxygens_on_Si": 0.28, "share_of_its_oxygens_on_Hf": 0.78}}, "Si_O_Si_bridges": 46, "oxygens_on_one_Si": 5, "O_O_bonds": 0}, "structure_from_the_learned_potentials": {"cell_angstrom": [10.5, 10.5, 29.0], "elements": "O O O Si O O Si Si O O O O O O Si O O Si Si O O O Si O O Si Si Si Si O O O Si Si O O O O O O O O O Si O Si O O O O O O Si Si Si O Si O Si O Si O O Si O Si Si O O O O O O O Hf O O O Hf O O O Hf O O O O Hf Hf Hf O Hf Hf Hf O Hf Hf O Hf O Hf Hf O O O Hf Hf O O O O O Hf O O O Hf O O O Hf Hf O Hf O Hf Hf O O O O O O O O O Hf O O O O O O O Sr Sr O Sr O O O Sr Sr O O Sr Sn Sn O O O O", "tags": "001010111011001110000110000011110101011110001100110011000111111100001100212122211211121222112121112111212212211112122212222121111112221122221212111111111111111111", "positions_angstrom": [[1.993, 1.491, 8.804], [4.124, 2.274, 7.407], [2.039, 8.887, 12.315], [9.264, 4.665, 5.883], [8.071, 0.589, 10.314], [5.684, 2.677, 5.376], [4.835, 9.876, 9.419], [3.885, 4.019, 11.072], [8.345, 0.524, 13.644], [8.797, 4.752, 7.438], [7.352, 9.418, 12.057], [0.918, 5.685, 9.572], [2.145, 7.383, 7.867], [10.11, 0.345, 8.56], [6.73, 5.3, 10.786], [10.054, 8.896, 12.608], [3.61, 3.6, 9.553], [0.971, 0.713, 7.797], [4.201, 2.12, 5.801], [4.209, 0.537, 5.439], [8.827, 8.846, 5.892], [4.084, 2.646, 11.918], [8.718, 10.197, 9.14], [0.707, 1.694, 6.514], [6.186, 9.282, 5.872], [2.077, 8.446, 6.635], [9.853, 7.606, 6.202], [4.667, 9.713, 6.26], [4.877, 1.246, 11.652], [4.53, 7.907, 12.314], [7.836, 4.43, 11.625], [6.818, 4.79, 9.228], [0.854, 7.152, 8.832], [9.021, 3.403, 11.15], [7.365, 2.613, 7.506], [5.188, 4.987, 11.263], [4.688, 10.034, 7.849], [3.564, 9.186, 10.185], [0.68, 6.508, 12.119], [0.783, 8.17, 10.122], [4.003, 0.071, 12.392], [10.065, 7.369, 7.829], [2.804, 2.816, 5.228], [7.881, 3.848, 8.424], [4.949, 0.87, 10.072], [8.568, 1.846, 14.672], [1.689, 9.894, 7.239], [1.978, 3.761, 7.505], [10.484, 4.086, 11.54], [7.121, 6.862, 11.025], [3.549, 8.567, 5.959], [7.71, 10.076, 7.896], [3.569, 9.088, 11.809], [1.047, 5.257, 11.124], [2.926, 2.761, 8.374], [8.186, 3.61, 5.21], [1.425, 3.113, 6.12], [6.06, 8.905, 9.796], [7.825, 0.652, 11.98], [8.668, 8.703, 9.845], [7.305, 8.46, 10.719], [8.989, 2.02, 11.96], [6.375, 1.395, 12.196], [0.659, 8.14, 11.766], [9.304, 6.249, 5.466], [7.235, 2.443, 5.884], [7.643, 9.903, 6.285], [7.726, 0.898, 5.594], [8.894, 3.247, 9.553], [2.532, 4.773, 11.569], [0.268, 4.088, 5.549], [0.856, 7.983, 5.651], [8.235, 4.824, 23.738], [9.852, 3.268, 17.888], [1.691, 3.071, 23.362], [1.202, 6.083, 19.104], [8.233, 1.325, 23.733], [0.22, 10.073, 21.976], [9.606, 8.322, 22.263], [4.524, 7.97, 20.133], [4.944, 4.661, 16.296], [0.218, 3.074, 21.975], [3.015, 5.474, 16.438], [10.12, 7.478, 17.137], [7.404, 1.356, 19.284], [2.942, 10.079, 21.779], [5.648, 6.505, 18.144], [1.692, 10.072, 23.364], [1.692, 6.571, 23.358], [6.942, 6.572, 23.366], [7.015, 3.54, 17.507], [6.556, 6.534, 19.925], [4.358, 8.324, 22.26], [5.236, 8.387, 17.215], [2.986, 8.324, 23.73], [0.514, 10.239, 19.751], [8.341, 3.183, 19.433], [9.874, 8.616, 20.068], [6.938, 3.072, 23.362], [4.447, 2.283, 17.964], [5.167, 4.095, 18.388], [6.992, 4.574, 15.709], [0.543, 1.323, 23.79], [5.411, 8.281, 15.203], [2.986, 4.822, 23.728], [9.606, 1.322, 22.263], [3.53, 0.486, 18.495], [5.795, 8.326, 23.79], [5.468, 3.071, 21.972], [9.969, 1.452, 20.202], [8.341, 6.429, 18.76], [5.517, 10.045, 18.376], [6.412, 10.394, 20.084], [2.944, 6.574, 21.774], [3.301, 7.224, 17.354], [5.47, 6.574, 21.976], [4.353, 1.322, 22.262], [0.545, 4.825, 23.788], [6.522, 5.916, 14.154], [8.194, 10.073, 21.779], [6.941, 10.072, 23.362], [9.604, 4.823, 22.263], [8.236, 8.322, 23.736], [10.467, 1.399, 16.986], [0.545, 8.32, 23.789], [3.136, 6.562, 19.456], [10.081, 5.57, 17.945], [0.955, 0.459, 15.6], [8.759, 5.309, 16.012], [3.779, 9.893, 16.814], [4.449, 5.145, 20.184], [8.192, 6.572, 21.78], [0.22, 6.572, 21.968], [5.794, 4.822, 23.787], [3.172, 4.688, 18.268], [3.126, 6.11, 14.484], [4.357, 4.822, 22.258], [5.792, 1.322, 23.789], [2.939, 3.068, 21.775], [2.984, 1.324, 23.738], [2.214, 9.437, 19.101], [8.19, 3.076, 21.778], [4.578, 0.966, 20.221], [5.472, 10.074, 21.97], [1.379, 3.402, 19.731], [1.552, 8.861, 16.7], [9.668, 4.562, 20.094], [10.437, 4.911, 14.374], [9.985, 10.16, 17.968], [1.087, 5.078, 16.394], [6.794, 4.477, 19.804], [6.367, 1.236, 16.87], [7.903, 8.596, 14.538], [7.296, 2.856, 14.704], [8.612, 1.069, 16.102], [0.618, 0.598, 13.31], [4.831, 6.867, 13.961], [8.744, 8.386, 18.32], [7.324, 8.774, 16.909], [7.177, 8.535, 19.733], [1.578, 1.33, 18.375], [10.009, 2.554, 14.529]]}, "structure_after_r2SCAN": {"cell_angstrom": [10.5, 10.5, 29.0], "elements": "O O O Si O O Si Si O O O O O O Si O O Si Si O O O Si O O Si Si Si Si O O O Si Si O O O O O O O O O Si O Si O O O O O O Si Si Si O Si O Si O Si O O Si O Si Si O O O O O O O Hf O O O Hf O O O Hf O O O O Hf Hf Hf O Hf Hf Hf O Hf Hf O Hf O Hf Hf O O O Hf Hf O O O O O Hf O O O Hf O O O Hf Hf O Hf O Hf Hf O O O O O O O O O Hf O O O O O O O Sr Sr O Sr O O O Sr Sr O O Sr Sn Sn O O O O", "tags": "001010111011001110000110000011110101011110001100110011000111111100001100212122211211121222112121112111212212211112122212222121111112221122221212111111111111111111", "positions_angstrom": [[1.993, 1.491, 8.804], [4.124, 2.274, 7.407], [2.081, 8.829, 12.296], [9.264, 4.665, 5.883], [8.069, 0.563, 10.311], [5.684, 2.677, 5.376], [4.854, 9.875, 9.417], [3.909, 3.994, 11.07], [8.447, 0.49, 13.598], [8.797, 4.752, 7.438], [7.398, 9.377, 12.037], [0.935, 5.672, 9.531], [2.145, 7.383, 7.867], [10.11, 0.345, 8.56], [6.742, 5.286, 10.783], [10.096, 8.83, 12.616], [3.631, 3.577, 9.547], [0.971, 0.713, 7.797], [4.201, 2.12, 5.801], [4.209, 0.537, 5.439], [8.827, 8.846, 5.892], [4.127, 2.628, 11.914], [8.72, 10.187, 9.14], [0.707, 1.694, 6.514], [6.186, 9.282, 5.872], [2.077, 8.446, 6.635], [9.853, 7.606, 6.202], [4.667, 9.713, 6.26], [4.907, 1.219, 11.658], [4.59, 7.901, 12.197], [7.86, 4.412, 11.585], [6.808, 4.773, 9.217], [0.854, 7.152, 8.832], [9.034, 3.38, 11.117], [7.365, 2.613, 7.506], [5.197, 4.977, 11.249], [4.688, 10.034, 7.849], [3.558, 9.21, 10.148], [0.701, 6.465, 12.073], [0.796, 8.162, 10.114], [4.002, 0.052, 12.365], [10.065, 7.369, 7.829], [2.804, 2.816, 5.228], [7.881, 3.848, 8.424], [4.991, 0.864, 10.07], [8.695, 1.882, 14.527], [1.689, 9.894, 7.239], [1.978, 3.761, 7.505], [10.505, 4.055, 11.468], [7.142, 6.842, 10.972], [3.549, 8.567, 5.959], [7.71, 10.076, 7.896], [3.596, 9.067, 11.77], [1.068, 5.222, 11.076], [2.926, 2.761, 8.374], [8.186, 3.61, 5.21], [1.425, 3.113, 6.12], [6.071, 8.892, 9.772], [7.851, 0.602, 11.988], [8.68, 8.688, 9.814], [7.317, 8.441, 10.696], [8.988, 2.002, 11.913], [6.394, 1.331, 12.223], [0.697, 8.098, 11.759], [9.304, 6.249, 5.466], [7.235, 2.443, 5.884], [7.643, 9.903, 6.285], [7.726, 0.898, 5.594], [8.908, 3.228, 9.518], [2.538, 4.726, 11.538], [0.268, 4.088, 5.549], [0.856, 7.983, 5.651], [8.316, 4.956, 23.514], [9.973, 3.416, 17.658], [1.772, 3.204, 23.138], [1.31, 6.235, 18.884], [8.314, 1.457, 23.51], [0.301, 10.205, 21.753], [9.687, 8.454, 22.039], [4.614, 8.096, 19.9], [5.057, 4.805, 16.061], [0.299, 3.206, 21.751], [3.094, 5.578, 16.256], [10.16, 7.608, 16.886], [7.496, 1.469, 19.061], [3.024, 10.212, 21.555], [5.733, 6.595, 17.961], [1.773, 10.205, 23.14], [1.773, 6.703, 23.134], [7.024, 6.704, 23.142], [7.131, 3.636, 17.273], [6.68, 6.637, 19.729], [4.439, 8.456, 22.036], [5.332, 8.471, 17.046], [3.067, 8.457, 23.506], [0.656, 10.364, 19.576], [8.445, 3.284, 19.203], [9.984, 8.751, 19.862], [7.02, 3.204, 23.139], [4.575, 2.386, 17.701], [5.279, 4.209, 18.162], [7.078, 4.613, 15.476], [0.624, 1.456, 23.566], [5.531, 8.205, 15.062], [3.067, 4.954, 23.505], [9.687, 1.455, 22.039], [3.656, 0.602, 18.269], [5.876, 8.458, 23.567], [5.549, 3.204, 21.748], [10.062, 1.584, 19.968], [8.445, 6.572, 18.558], [5.599, 10.154, 18.189], [6.51, 10.518, 19.88], [3.025, 6.706, 21.55], [3.4, 7.324, 17.147], [5.551, 6.706, 21.752], [4.434, 1.454, 22.039], [0.626, 4.957, 23.564], [6.619, 5.904, 13.856], [8.275, 10.205, 21.555], [7.022, 10.205, 23.139], [9.685, 4.955, 22.039], [8.317, 8.455, 23.512], [10.598, 1.519, 16.845], [0.626, 8.452, 23.565], [3.254, 6.688, 19.259], [10.192, 5.716, 17.783], [1.103, 0.584, 15.47], [8.775, 5.52, 15.702], [3.904, 9.992, 16.584], [4.543, 5.252, 19.964], [8.273, 6.705, 21.556], [0.301, 6.704, 21.745], [5.875, 4.955, 23.563], [3.272, 4.764, 18.049], [3.171, 6.122, 14.266], [4.438, 4.954, 22.034], [5.873, 1.454, 23.565], [3.02, 3.2, 21.552], [3.066, 1.456, 23.514], [2.331, 9.538, 18.873], [8.271, 3.208, 21.555], [4.673, 1.108, 19.997], [5.553, 10.206, 21.746], [1.495, 3.54, 19.539], [1.654, 8.955, 16.526], [9.769, 4.693, 19.85], [10.534, 4.948, 14.238], [10.126, 10.269, 17.793], [1.158, 5.238, 16.226], [6.902, 4.586, 19.568], [6.469, 1.272, 16.634], [8.086, 8.311, 14.498], [7.423, 2.89, 14.495], [8.749, 1.216, 16.003], [0.708, 0.605, 13.216], [4.914, 6.827, 13.819], [8.847, 8.534, 18.13], [7.41, 8.922, 16.736], [7.262, 8.653, 19.524], [1.697, 1.452, 18.238], [10.128, 2.591, 14.327]]}, "run_times": ["melt and quench of 2 cells with the learned potential PET-MAD, 64 runs (162 atoms): 2,131 to 4,715 s each on 4 vCPUs (AMD EPYC, Intel Xeon).", "r²SCAN relaxation, 127 runs (162 atoms): 116 to 2,075 s each on 16 vCPUs (AMD EPYC, Intel Xeon).", "HSE06 single point, 3 runs (162 atoms): 518 to 958 s each on 16 vCPUs (AMD EPYC)."]}